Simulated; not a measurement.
{"formula": "Co3Rh2", "space_group": "C2/m", "property": "optical response and colour of a metal", "method": {"name": "r²SCAN", "program": "dft", "known_error": "In our tests on 21 metals, its reflectance near 633 nm missed the measured one by 4 percentage points in the median, but by 19 to 28 in copper, TiN and AuAl₂, and in an earlier test by 38 in VN."}, "notes": ["The spectrum is that of independent particles, without local fields or spin–orbit coupling. The free electrons' damping isn't calculated, but taken as 0.1 eV. The transitions between bands are smeared by 0.1 eV, and their lifetimes, which would smooth peaks and dips, are left out.", "A reflectance is a flat surface's at normal incidence, and the colour is that of its mirror reflection in daylight. They and ε are means over polarisations. The film is free-standing and has that mean ε, and the sunlight is AM1.5G. The sphere is far smaller than the wavelength, and a value for a range is a mean over photon energy.", "These are the figures of the magnetic order that is given, and can change much with that order. The plasma energy and colour can be far off if the moments are false.", "The lowest plasmon is taken as the first energy at which ε₁ rises through zero with an ε₂ under 2, or under 5 if that zero is sharp. The strongest peak of energy loss can lie far higher. Over 8 eV ε₁ often grazes zero, so the plasmon can be many eV wide, and another zero could have counted. Its energy hasn't been tested against measurement.", "The remaining notes are on the crystal's structure and ground state.", "r²SCAN puts the magnetic metals Cr, Fe and Co too low in energy beside many of their compounds, so one that has been made can seem unstable, most of all where that element is among its competing phases.", "r²SCAN can give a metal moments that are too large, or that the real one lacks, and can choose the wrong order."], "caution": "The crystal's structure or ground state is in some doubt; see the notes after the results.", "values": {"unscreened_plasma_energy_of_free_electrons_eV": 5.72, "least_unscreened_plasma_energy_over_polarisations_eV": 5.44, "polarisation_of_plasmon_and_onset": "in the direction in which the crystal conducts best", "lowest_plasmon_eV": 23.36, "interband_onset_eV": null, "reflectance_percent": {"450 nm": 64, "550 nm": 67, "633 nm": 66, "650 nm": 66}, "permittivity_at_633_nm": {"ε1": -9.2, "ε2": 32}, "interband_ε2": {"0.5 eV": 91, "0.75 eV": 57, "1 eV": 44, "1.25 eV": 40, "1.5 eV": 35, "2 eV": 31, "3 eV": 17, "5 eV": 5.7}, "plasmonic_quality_−ε1/ε2_at_633_nm": 0.29, "colour_CIELAB": {"L*": 85, "a*": -1, "b*": 2, "C*": 2}, "sunlight_absorbed_by_an_opaque_piece_percent": 30, "daylight_through_a_10_nm_film_percent": 14, "width_of_hyperbolic_range_eV": 0.0, "absorption_of_a_small_sphere_in_water_um2_per_um3": {"400 to 700 nm": 11, "700 to 1350 nm": 3.5}, "mean_interband_ε2_from_800_to_2500_nm": 49}, "structure": {"cell": {"a": 8.178, "b": 3.65, "c": 5.785, "beta": 134.14}, "sites": [["Co", "2a", 0, 0, 0], ["Co", "4i", 0.2015, 0, 0.5988], ["Rh", "4i", 0.4071, 0, 0.203]], "relaxed_in": "r²SCAN", "starting_structure": "a calculated one from the Alexandria database"}, "ground_state": {"method": "r²SCAN", "program": "dft", "energy_above_hull_meV_per_atom": 49, "magnetic_order": "ferromagnetic"}, "notes_on_the_results": {"notes": ["The free electrons' plasma energy is 5.72 eV (6.1 at 4° from a, 5.6 along b and 5.4 nearly perpendicular to the ab plane). The plasmon is given for light polarised in the direction in which the crystal conducts best. That polarisation's ε₁ first rises through zero at 8.93 eV, but with an ε₂ of 2.3 that is too damped to count as a plasmon. With such a loss a zero counts only if its width is under a fifth of its energy, and this one's width is 4.99 eV. The lowest zero that is sharp, or has little loss, is the plasmon at 23.36 eV.", "For light polarised in the direction in which the crystal conducts best, the ε₂ of the transitions between bands is already over 1 at 0.3 eV, the lowest energy that is looked at, so no onset is given. A clear window, in which it stays under 1 just above the plasmon, is looked for only where the plasmon lies under 5 eV.", "The absorption of a small sphere of it in water has no strong, clear peak between 0.5 and 5 eV, but rises to 89 μm² per μm³ by 5 eV. The sphere's plasmon needs ε₁ near −3.5 and a small ε₂.", "The remaining notes are on the crystal's structure and ground state.", "The ground state leaves out spin–orbit coupling, which is strong on Rh, and can change or remove the moments, and with them the order and any gap."]}, "run_times": {"this_property": ["r²SCAN single point with independent-particle optics (5 atoms, 1,440 k-points, 720-point k-mesh for the optics, 94 bands, k·p interpolation between the k-points, spin-polarised): 97 s on 16 vCPUs (Intel Xeon)."]}}